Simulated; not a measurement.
{"formula": "Pd2ZnIn2", "space_group": "Immm", "property": "relaxed structure and formation energy", "method": {"name": "r²SCAN", "program": "dft", "known_error": "On alloys and other crystals with few anions or none in our tests, it missed measured formation enthalpies by 0.05 eV per atom and volumes by 1.5% on average. Its competing phases and elements may have used any of our builds. Put on one zero, their energies agreed within 0.13 meV per atom in nine of ten, but about one magnetic run in fifty ended in another state."}, "notes": ["A learned potential took the relaxation's first steps, and DFT finished it. No distortion of lower symmetry was looked for, except any that an order of spins or orbitals brings, so the crystal may be unstable against one.", "The hull is built from a list of measured and predicted phases of these elements, in the same method. Most of those were relaxed by a learned potential and then loosely by DFT, which in a few left the potential's cell as it was.", "In our tests the cohesive energies of 22 transition metals missed by 0.4 eV per atom on average, and a compound carries its elements' errors in proportion.", "The states at the Fermi level are averaged over about 0.1 eV.", "The formation energy is relative to fcc Pd (ferromagnetic in r²SCAN, unlike the real metal; the moments lower that metal by about 10 meV per Pd atom), hcp Zn and tetragonal In.", "Our list of phases has no other structure of this formula, so none was compared."], "values": {"formation_energy_eV_per_atom": -0.458, "energy_above_hull_meV_per_atom": 82, "cohesive_energy_eV_per_atom": 3.35, "band_gap_eV": 0.0, "states_at_fermi_level_per_eV_per_atom": 0.38, "unenhanced_sommerfeld_coefficient_mJ_per_K2_per_mol_of_atoms": 0.9, "density_g_per_cm3": 9.32, "volume_Å3_per_atom": 18.09, "magnetic_order": "none", "dimensions_of_bonding": 3, "is_polar": false, "nearest_neighbours_Å": {"Pd–Zn": 2.51, "Pd–In": 2.8}, "neighbours": {"Pd": "2 Zn at 2.51 Å, 2 Pd at 2.74 and 2.90 Å and 6 In (2 at 2.80 and 4 at 2.90 Å)", "Zn": "4 Pd at 2.51 Å and 8 In (4 at 3.15 and 4 at 3.20 Å) [distorted icosahedron]", "In": "6 Pd (2 at 2.80 and 4 at 2.90 Å), 1 In at 3.03 Å and 4 Zn (2 at 3.15 and 2 at 3.20 Å)"}, "lowest_mixture_of_other_formulas": [{"formula": "Pd2In3", "space_group": "P-3m1", "share_of_atoms": 0.667, "formation_energy_eV_per_atom": -0.556, "structure_is_from": "the Materials Project"}, {"formula": "PdZn", "space_group": "P4/mmm", "share_of_atoms": 0.2, "formation_energy_eV_per_atom": -0.596, "structure_is_from": "the Materials Project"}, {"formula": "PdZn3", "space_group": "I4/mmm", "share_of_atoms": 0.133, "formation_energy_eV_per_atom": -0.376, "structure_is_from": "the Materials Project"}], "energy_above_that_mixture_meV_per_atom": 82}, "structure": {"cell": {"a": 4.103, "b": 5.644, "c": 7.814}, "sites": [["Pd", "4g", 0, 0.2568, 0], ["Zn", "2b", 0, 0.5, 0.5], ["In", "4i", 0, 0, 0.3059]], "relaxed_in": "r²SCAN", "before_relaxation": {"source": "a calculated one from the Alexandria database", "space_group": "Immm", "cell": {"a": 4.136, "b": 5.693, "c": 7.981}, "sites": [["Pd", "4g", 0, 0.2589, 0], ["Zn", "2b", 0, 0.5, 0.5], ["In", "4i", 0, 0, 0.3039]]}}, "notes_on_the_results": {"notes": ["No lower state came from starting with parallel spins."]}, "run_times": {"relaxation_and_ground_state": ["The learned potential PET-MAD, first guess at the structure, which DFT may not use (5 atoms): 7 s on 4 vCPUs (AMD EPYC).", "r²SCAN single point, 5 runs (5 atoms): from 11 s (96 k-points, spin-polarised) to 24 s (500 k-points, spin-polarised, light settings) on 4 vCPUs (Intel Xeon), summing to 94 s.", "r²SCAN relaxation (5 atoms, 576 k-points, 7 steps): 36 s on 4 vCPUs (Intel Xeon).", "r²SCAN relaxation (5 atoms, 1,152 k-points, 5 steps): 14 s on 16 vCPUs (Intel Xeon).", "r²SCAN single point with band energies (5 atoms, 576 k-points, bands at 356 k-points): 37 s on 4 vCPUs (Intel Xeon).", "Together these used 15 vCPU-minutes."]}}